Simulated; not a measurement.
{"formula": "HoTl", "space_group": "Pm-3m", "property": "Raman spectrum", "method": {"name": "harmonic modes at Γ, from force constants by perturbation theory in r²SCAN", "program": "Our DFT code, with our own scripts for the modes and their symmetries", "known_error": "In our tests on 8 metals, half of 23 measured Raman lines were met within 2.1%, but three were 13 to 15% off."}, "notes": ["The k-points can move a metal's low modes far: in our tests a denser mesh raised one by half in one metal, and made a large imaginary one real in another.", "The vibrations are calculated without spin–orbit coupling, which can shift them with such heavy atoms.", "Our tests of these vibrations against measurement had no crystal with a partly filled 4f shell in the core.", "The remaining notes are on the crystal's structure and ground state.", "A real form can lie above another if it is made at high pressure or temperature. DFT can also misrank two forms, as r²SCAN puts rutile above anatase, and hcp Co above bcc.", "Ho is calculated as trivalent, with its 4f electrons held in the core, so their moment and levels are left out. Its PAW file is pslibrary's, regenerated with an added f projector that was set by agreement with VASP.", "The ground state's values with spin–orbit coupling are our DFT code's without it, plus the changes that VASP finds in r²SCAN, since our DFT code can't add it with our PAW files that hold 4f electrons in the core."], "values": {"lines_allowed_by_symmetry": 0, "strongest_line_cm-1": null, "strongest_line_percent_of_area": null, "strongest_line_efficiency_1e-9_per_cm_per_sr": 0, "total_efficiency_1e-9_per_cm_per_sr": 0, "lines": [], "optical_modes_by_where_symmetry_allows_them": {"infrared": "T1u"}}, "structure": {"cell": {"a": 3.75}, "sites": [["Ho", "1a", 0, 0, 0], ["Tl", "1b", 0.5, 0.5, 0.5]], "relaxed_in": "r²SCAN", "starting_structure": "a measured one from the Crystallography Open Database"}, "ground_state": {"method": "r²SCAN", "program": "our DFT code", "energy_above_hull_meV_per_atom": 18, "magnetic_order_without_4f_moments": "none"}, "notes_on_the_results": {"notes": ["There is no first-order Raman line. Weaker scattering by pairs of phonons isn't calculated.", "A separate calculation of its harmonic spectrum, by frozen waves, found no imaginary mode at its own wavevectors.", "The remaining notes are on the crystal's structure and ground state.", "The crystal lies 18 meV per atom above another structure of this formula, one built by analogy with a form of HoGa, in space group Cmcm."]}, "run_times": {"this_property": ["Our DFT code, r²SCAN DFPT Γ-point phonons with their ground state (2 atoms, 4,000 k-points): 34 s on 16 vCPUs (Intel Xeon)."]}}